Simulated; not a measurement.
{"formula": "C15H15AsMoO3Si", "space_group": "P-1", "property": "orbital make-up of the electronic states", "method": {"name": "r²SCAN+rVV10, with Löwdin's projections of the states", "program": "our DFT code", "known_error": "In our tests on 61 crystals, our DFT code and VASP agreed within 0.05 eV on a centre and 1 point on a share nine times in ten, but another choice of orbitals often changes a share by 10 to 60% of itself, and typically moves a centre by 0.1 eV, or by 0.3 for an early metal's d and 0.7 for a metal's p."}, "notes": ["Our DFT code projects the states on free atoms' orbitals, made orthogonal by Löwdin's method, and our own script averages over energy, so counts and shares are approximate.", "A shell's centre is the mean energy of the middle 80% of its filled states, over all its element's atoms, and its marks are the means around their 10% and 90% points. Its count includes its share of the bonds, so a formally empty shell has one too.", "What a shell has below the lowest energy that is counted, as in the 2s bands of N, O and F, is left out, so its count can be short.", "Energies are from the valence-band top, and states are counted down to −12 eV, or −17 for As 4s. A shell may have gaps between its marks, so its centre is a mean and needn't be a level. Weight in a distant band can pull a mark far out, and the centre too.", "The shares of the highest filled and the lowest empty state are means over any states that are degenerate with them. Those within 0.3 eV can differ, since a flatter band nearby can outweigh that state.", "The rest of the states lies in shells that aren't named, such as most elements' outer s, or in no orbital, as between the atoms. Most metals' empty p shells aren't projected on, so their neighbours' counts and shares take in part of that weight.", "The remaining notes are on the crystal's structure and ground state.", "In a crystal of molecules, the gap in r²SCAN+rVV10 was typically 35 to 45% narrower than by G₀W₀ in our tests."], "structure": {"cell": {"a": 6.896, "b": 10.624, "c": 11.286, "alpha": 70.33, "beta": 87.66, "gamma": 83.22}, "sites": [["Mo", "2i", 0.0204, 0.1743, 0.2726], ["H", "2i", 0.0686, 0.4609, 0.7273], ["H", "2i", 0.0684, 0.6119, 0.1358], ["H", "2i", 0.0638, 0.6751, 0.2625], ["H", "2i", 0.1523, 0.3632, 0.5241], ["H", "2i", 0.1972, 0.2111, 0.9034], ["H", "2i", 0.2262, 0.9806, 0.8978], ["H", "2i", 0.2756, 0.5042, 0.5106], ["H", "2i", 0.3068, 0.7867, 0.0914], ["H", "2i", 0.3548, 0.8235, 0.2927], ["H", "2i", 0.3578, 0.1728, 0.4497], ["H", "2i", 0.365, 0.9634, 0.4132], ["H", "2i", 0.4107, 0.3477, 0.5263], ["H", "2i", 0.3592, 0.5364, 0.7274], ["H", "2i", 0.4652, 0.374, 0.7358], ["H", "2i", 0.4902, 0.4337, 0.8629], ["Si", "2i", 0.2848, 0.4632, 0.3089], ["C", "2i", 0.0666, 0.5833, 0.2384], ["C", "2i", 0.1135, 0.9897, 0.6733], ["C", "2i", 0.1256, 0.7699, 0.6002], ["C", "2i", 0.1942, 0.7388, 0.8453], ["C", "2i", 0.2315, 0.1264, 0.9887], ["C", "2i", 0.2478, -0.0023, 0.9854], ["C", "2i", 0.263, 0.1515, 0.1015], ["C", "2i", 0.2804, 0.4142, 0.4838], ["C", "2i", 0.2844, 0.3077, 0.2636], ["C", "2i", 0.2934, 0.8877, 0.0955], ["C", "2i", 0.3091, 0.0395, 0.2136], ["C", "2i", 0.3218, 0.9077, 0.2069], ["C", "2i", 0.3347, 0.0551, 0.3338], ["C", "2i", 0.3329, 0.1782, 0.3537], ["C", "2i", 0.4865, 0.4625, 0.7604], ["As", "2i", 0.2289, 0.3367, 0.0944], ["O", "2i", 0.1925, 0.0857, 0.6474], ["O", "2i", 0.2149, 0.7387, 0.5225], ["O", "2i", 0.3136, 0.6865, 0.921]], "relaxed_in": "r²SCAN+rVV10", "starting_structure": "a measured one from the Crystallography Open Database"}, "values": {"filled_shells": {"Mo 4d": {"electrons_per_atom": 5.2, "centre_eV": -1.88, "lower_mark_eV": -6.6, "upper_mark_eV": -0.1}, "H 1s": {"electrons_per_atom": 0.6, "centre_eV": -5.22, "lower_mark_eV": -8.7, "upper_mark_eV": -3.2}, "Si 3p": {"electrons_per_atom": 1.5, "centre_eV": -3.15, "lower_mark_eV": -6.3, "upper_mark_eV": -2.0}, "C 2p": {"electrons_per_atom": 2.9, "centre_eV": -4.87, "lower_mark_eV": -8.7, "upper_mark_eV": -1.8}, "As 4s": {"electrons_per_atom": 1.6, "centre_eV": -9.18, "lower_mark_eV": -14.1, "upper_mark_eV": -2.2}, "As 4p": {"electrons_per_atom": 2.7, "centre_eV": -2.72, "lower_mark_eV": -6.6, "upper_mark_eV": -0.9}, "O 2p": {"electrons_per_atom": 4.5, "centre_eV": -6.1, "lower_mark_eV": -8.9, "upper_mark_eV": -2.8}}, "shares_within_0.3_eV_of_the_valence_band_top_percent": {"Mo 4d": 53, "C 2p": 22, "O 2p": 19, "As 4p": 2, "the rest": 2}, "shares_within_0.3_eV_of_the_conduction_band_bottom_percent": {"C 2p": 56, "As 4p": 27, "O 2p": 7, "Mo 4d": 5, "the rest": 4}, "shares_of_the_highest_filled_state_percent": {"Mo 4d": 52, "C 2p": 25, "O 2p": 19, "As 4p": 1, "the rest": 2}, "shares_of_the_lowest_empty_state_percent": {"C 2p": 56, "As 4p": 25, "O 2p": 8, "Mo 4d": 6, "the rest": 4}}, "ground_state": {"method": "r²SCAN+rVV10", "program": "our DFT code", "energy_above_hull_meV_per_atom": 317, "magnetic_order": "none"}, "notes_on_the_results": {"notes": ["The remaining notes are on the crystal's structure and ground state.", "Its volume ends 5% smaller than in the measured structure from which it began. The calculation leaves out thermal and zero-point expansion."]}, "run_times": {"this_property": ["Our DFT code, r²SCAN+rVV10 single point with density of states (72 atoms, 36 k-points, 288-point k-mesh for the density of states): 7.7 min on 16 vCPUs (Intel Xeon)."]}}